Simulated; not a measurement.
{"formula": "LaTiO2N", "space_group": "P1", "property": "spin–orbit splittings at the band edges", "method": {"name": "r²SCAN with spin–orbit coupling", "program": "dft", "known_error": "In our tests on 11 semiconductors with no atom heavier than tellurium, r²SCAN's split-off energies were typically 5% under the measured ones (in Carrier and Wei, arXiv:cond-mat/0403409), while its gaps are usually too narrow, and its spin splittings have had only one test against measurement (Sakano et al., arXiv:1205.3005)."}, "notes": ["The bands, and so the gap, were made self-consistent with spin–orbit coupling, with no atom moved.", "Coordinates of k are in the reciprocal axes of the conventional cell."], "caution": "The crystal's structure or ground state is in some doubt; see the notes after the results.", "values": {"r²SCAN_gap_without_the_coupling_eV": 0.69, "r²SCAN_gap_with_the_coupling_eV": 0.69, "valence_top_at": "zone-boundary point k = (0, 0, 0.5)", "conduction_bottom_at": "zone-boundary point k = (0, 0, 0.5)", "valence_spin_splitting_meV": 0, "valence_spin_splitting_coefficient_α_eV_Å": "under 0.05", "conduction_spin_splitting_meV": 0, "conduction_spin_splitting_coefficient_α_eV_Å": "under 0.05"}, "structure": {"cell": {"a": 5.604, "b": 5.589, "c": 7.862, "alpha": 90.12, "beta": 89.87, "gamma": 91.03}, "sites": [["La", "1a", 0, 0, 0], ["La", "1a", -0.0042, 0.9979, 0.531], ["La", "1a", 0.5045, 0.4951, 0.5276], ["La", "1a", 0.502, 0.4914, 0.0021], ["Ti", "1a", 0.009, 0.5025, 0.763], ["Ti", "1a", 0.491, 0.9845, 0.7668], ["Ti", "1a", 0.5001, 0.9928, 0.2616], ["Ti", "1a", 1.0047, 0.4967, 0.2732], ["O", "1a", 0.2376, 0.753, 0.204], ["O", "1a", 0.2613, 0.2502, 0.24], ["O", "1a", 0.4402, -0.0466, 0.4983], ["O", "1a", 0.5557, 0.0331, 0.0129], ["O", "1a", 0.7338, 0.2478, 0.7105], ["O", "1a", 0.7281, 0.7285, 0.2614], ["O", "1a", 0.7543, 0.2242, 0.3037], ["O", "1a", 0.933, 0.4434, 0.0089], ["N", "1a", 0.2373, 0.2304, 0.7658], ["N", "1a", 0.2558, 0.7347, 0.8066], ["N", "1a", 0.7529, 0.752, 0.7475], ["N", "1a", 1.0477, 0.5256, 0.5004]], "relaxed_in": "r²SCAN", "starting_structure": "a calculated one from the Materials Project"}, "ground_state": {"method": "r²SCAN", "program": "dft", "energy_above_hull_meV_per_atom": 28, "magnetic_order": "none"}, "notes_on_the_results": {"notes": ["Without the coupling, neither edge is a threefold level that lies clear of the other bands, so no split-off energy is given.", "Spins at the valence edge: the band's two branches lie within 1 meV of each other. Near the zone-boundary point k = (0, 0, 0.5) they have no splitting that is linear in k, or one with a coefficient under 0.05 eV Å. The fit gives about 0.025, which is too small to be resolved here.", "Spins at the conduction edge: the band's two branches lie within 1 meV of each other. Near the zone-boundary point k = (0, 0, 0.5) they have no splitting that is linear in k, or one with a coefficient under 0.05 eV Å. The fit gives about 0.017, which is too small to be resolved here.", "The remaining notes are on the crystal's structure and ground state.", "The crystal's relaxation moved far from the starting structure.", "The crystal lies 28 meV per atom above another structure of this formula, one from the Materials Project in space group I2_12_12_1.", "At its size, the gap in r²SCAN is typically 20 to 40% too narrow, by our tests, and can be under half the real one."]}, "run_times": {"this_property": ["r²SCAN+SOC single point with band energies (20 atoms, 64 k-points, with a search for the band edges over many further k-points): 2.1 min on 16 vCPUs (Intel Xeon)."]}}